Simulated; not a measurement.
{"material": "amorphous SiO₂/largely crystalline HfO₂ with an oxide layer of 50% P and 50% U", "family": "dipole layers between amorphous silica and largely crystalline hafnia", "design": {"dopant": "U", "codopant": "P", "share": 50}, "added_cations_1e14_per_cm2": {"P": 3.63, "U": 3.63}, "method": "Learned potentials made this structure. NEP89 quenched the two films, and PET-MAD relaxed them, and then, with every mass set to 25 u, melted the middle of the stack at 5000 K, held it at 3200 K for 4.5 ps, cooled it to 1400 K in 9 ps and then to 100 K, and relaxed it. r²SCAN at 500 eV (PAW, Γ point, dipole correction) then relaxed it for up to 12 steps, towards 0.12 eV/Å. Atoms tagged 0 stayed where the potentials put them, and those tagged 2 moved as one body. The undoped stacks' and crystalline oxides' values were calculated beforehand in the DFT code, with the same PAW files. A threshold shift is the vacuum step of a blank, which is the same stack with a layer of HfO₂, less this stack's. In trials with P alone, no chain of bonds joined the silica to the hafnia in 3 of 16 cells. The shift of such a cell is that of two separate faces with the oxide between them, and not of a bonded gate stack.", "check_against_measurements": "This method missed its check: for six elements, differences between mean shifts were 0.32 V off, where 0.25 was allowed and predicting no change gives 0.44. That supports a large change's direction, and not its size. The other quantities are unchecked. No measured shift was compared for P. No measured shift was compared for U.", "limits": "There is no silicon channel, gate metal or fixed charge, and the layer was put at the interface by hand. The potentials have no explicit long-range electrostatics. PET-MAD's energies favour large dipoles more than r²SCAN's do, so it probably exaggerates differences between layers. The slab's free faces can set its gap. The melt's height is fixed by an assumed volume for each oxide, which the added thickness mostly repeats.", "note": "This is one small glass. Its step scatters from glass to glass by 0.6 to 1.2 V, depending on the layer, so only the mean of many is a prediction. A state's shares are as the DFT code divides it among the atoms, and another division would give other shares.", "zero_of_the_shifts": "The blank only adds HfO₂ to HfO₂, which should shift nothing, yet its vacuum step lies 0.26 ± 0.05 V from that of the stack with no layer, for an unknown cause. So the zero of these shifts is unsure by about that much, and those from the blank were mostly more negative than the measured ones.", "threshold_shift_of_all_cells_V": {"mean": -0.467, "standard_error": 0.073, "cells": 119, "mean_from_the_stack_with_no_layer": -0.19}, "r2SCAN": {"vacuum_step_hafnia_less_silica_eV": -0.187, "slab_gap_eV": 0.956, "highest_filled_state_shares": {"Si": 0.0, "O": 0.95, "Hf": 0.05, "P": 0.0, "U": 0.0}, "lowest_empty_state_shares": {"Si": 0.0, "O": 0.08, "Hf": 0.0, "P": 0.0, "U": 0.92}, "threshold_shift_V": -1.592, "largest_force_left_eV_per_angstrom": 0.099, "dopants": {"P": {"effective_coordination_number": 3.98, "oxygen_bond_angstrom": 1.538, "share_of_its_oxygens_on_Si": 0.06, "share_of_its_oxygens_on_Hf": 0.62}, "U": {"effective_coordination_number": 3.64, "oxygen_bond_angstrom": 1.95, "share_of_its_oxygens_on_Si": 0.19, "share_of_its_oxygens_on_Hf": 0.31}}, "Si_O_Si_bridges": 44, "oxygens_on_one_Si": 8, "O_O_bonds": 0}, "structure_from_the_learned_potentials": {"cell_angstrom": [10.5, 10.5, 31.0], "elements": "Si O O Si O O O O O O O O O O Si O O O O Si O Si O Si O O O Si O O Si O Si Si O O O O O Si O O Si Si Si Si Si O O O O O O Si Si O O O Si Si Si Si O O O O O O Si Si O O O O O Hf O O Hf Hf O O O Hf Hf O Hf O Hf O O Hf O O O O O O O O O O Hf Hf O Hf O Hf Hf Hf O O Hf O O O O O O O O Hf O O O O O O Hf O O Hf O Hf Hf O Hf O Hf Hf Hf O O O P O O O U O O U O O O O U P U P O O O O P O O O O O O O O O", "tags": "011000001100101101111111010100100110011011101011111001101100001100000110122221121212221222111222221221211121111121112211121121211222111122212122111111111111111111111111111111", "positions_angstrom": [[5.218, 5.362, 8.262], [1.619, 6.391, 11.975], [8.35, 4.896, 10.448], [4.324, 3.213, 6.373], [1.137, 1.319, 6.189], [6.629, 0.207, 6.391], [0.399, 10.289, 8.343], [4.559, 6.758, 7.703], [4.045, 2.534, 9.709], [2.629, 1.287, 12.818], [2.836, 3.386, 5.731], [2.194, 7.564, 6.919], [0.695, 8.228, 10.342], [7.838, 1.337, 8.509], [2.504, 3.093, 9.562], [0.22, 5.591, 9.957], [4.456, 1.588, 6.502], [8.852, 9.287, 9.744], [7.139, 5.927, 12.638], [9.316, 1.002, 12.494], [5.36, 5.021, 9.828], [4.556, 9.734, 9.704], [2.385, 8.144, 15.494], [6.511, 1.569, 13.823], [0.028, 6.51, 5.771], [8.669, 1.274, 11.036], [10.154, 7.907, 7.924], [0.408, 6.778, 11.035], [5.563, 3.87, 5.497], [4.366, 4.037, 7.796], [1.537, 2.334, 12.214], [4.326, 9.26, 6.55], [7.028, 4.199, 6.199], [9.521, 4.704, 9.333], [9.48, 6.851, 11.898], [3.38, 8.829, 8.915], [7.637, 2.713, 6.407], [5.984, 9.146, 10.202], [3.836, 10.275, 11.046], [1.472, 2.885, 6.468], [6.615, 1.481, 20.333], [7.458, 7.175, 10.235], [8.033, 6.173, 11.345], [0.607, 7.782, 6.601], [2.612, 5.091, 11.88], [0.201, 0.11, 6.722], [7.509, 8.765, 10.51], [5.036, 3.46, 11.912], [0.019, 2.065, 12.74], [6.546, 3.14, 13.964], [2.785, 0.168, 15.64], [1.792, 2.91, 8.059], [9.182, 0.542, 6.41], [5.271, 3.427, 10.353], [8.185, 2.179, 9.798], [9.522, 5.233, 7.82], [6.741, 2.82, 10.099], [1.567, 2.226, 10.582], [10.381, 8.952, 9.156], [7.81, 1.194, 6.907], [5.103, 0.162, 6.943], [3.623, 8.076, 7.49], [2.65, 4.586, 10.285], [9.467, 3.093, 9.325], [5.194, 0.178, 8.551], [0.514, 9.245, 5.886], [6.644, 5.122, 7.494], [0.252, 3.848, 5.994], [9.777, 5.136, 6.233], [3.854, 0.253, 12.599], [1.914, 3.839, 12.659], [8.309, 4.967, 5.511], [2.207, 2.46, 17.615], [5.347, 8.454, 23.678], [5.348, 5.735, 23.494], [1.85, 6.99, 25.076], [1.85, 5.736, 23.494], [4.977, 1.073, 17.762], [8.964, 4.319, 21.223], [5.345, 1.734, 25.067], [7.063, 9.948, 21.926], [3.595, 0.441, 25.432], [3.463, 9.645, 21.876], [7.096, 9.572, 23.964], [0.098, 4.327, 23.981], [1.844, 3.209, 23.685], [5.616, 4.789, 13.265], [7.094, 2.882, 25.501], [8.844, 1.734, 25.07], [8.847, 3.213, 23.689], [0.319, 4.541, 21.863], [3.58, 1.79, 16.528], [8.989, 2.355, 21.099], [7.096, 8.136, 25.498], [1.84, 0.486, 23.48], [8.851, 5.74, 23.5], [8.844, 0.487, 23.481], [1.849, 8.456, 23.677], [9.48, 4.358, 19.136], [0.095, 2.881, 25.503], [5.345, 0.483, 23.48], [8.518, 8.628, 20.133], [3.597, 4.324, 23.974], [2.019, 0.784, 21.319], [1.366, 7.527, 20.808], [5.335, 5.377, 21.272], [3.599, 8.138, 25.496], [1.999, 5.624, 21.264], [6.057, 2.615, 18.734], [0.866, 3.273, 18.771], [5.472, 4.171, 19.761], [1.735, 5.067, 19.294], [5.348, 6.988, 25.076], [6.145, 0.988, 15.349], [0.171, 7.685, 18.191], [3.559, 4.482, 21.887], [7.094, 0.44, 25.437], [3.6, 5.693, 25.449], [4.799, 3.544, 17.153], [3.827, 6.714, 20.8], [10.157, 7.955, 14.816], [3.598, 9.573, 23.96], [2.974, 7.787, 18.212], [0.439, 5.245, 16.861], [7.098, 5.693, 25.454], [9.057, 6.381, 20.82], [8.848, 8.459, 23.686], [10.452, 10.031, 21.656], [8.609, 0.482, 21.198], [5.348, 3.208, 23.682], [0.105, 5.694, 25.457], [1.844, 1.734, 25.068], [1.12, 2.233, 20.335], [5.288, 0.312, 21.27], [3.393, 8.531, 20.14], [7.094, 4.459, 21.896], [0.099, 9.574, 23.962], [0.092, 0.44, 25.437], [8.85, 6.991, 25.082], [0.138, 8.801, 19.935], [7.097, 4.327, 23.979], [7.313, 3.837, 17.668], [3.595, 2.882, 25.498], [0.102, 8.137, 25.496], [7.932, 7.194, 20.175], [6.593, 7.061, 20.881], [9.528, 0.214, 19.173], [4.684, 9.102, 15.858], [8.695, 5.176, 17.402], [7.778, 6.626, 18.74], [6.789, 8.775, 17.832], [8.828, 8.55, 13.758], [7.594, 1.292, 17.97], [9.963, 10.043, 12.738], [5.328, 0.86, 12.943], [8.027, 1.034, 13.513], [1.704, 6.659, 17.366], [4.263, 4.436, 16.019], [6.509, 10.069, 16.682], [3.32, 9.281, 15.179], [3.235, 5.407, 16.6], [3.755, 1.594, 21.061], [8.989, 10.398, 16.674], [4.999, 9.53, 19.795], [9.094, 0.888, 17.822], [8.289, 5.992, 15.834], [7.314, 8.908, 14.952], [1.841, 9.936, 19.755], [3.921, 5.63, 12.618], [7.634, 8.953, 12.144], [9.957, 2.132, 17.61], [3.557, 9.467, 13.614], [5.291, 5.241, 15.251], [3.609, 3.349, 15.119]]}, "structure_after_r2SCAN": {"cell_angstrom": [10.5, 10.5, 31.0], "elements": "Si O O Si O O O O O O O O O O Si O O O O Si O Si O Si O O O Si O O Si O Si Si O O O O O Si O O Si Si Si Si Si O O O O O O Si Si O O O Si Si Si Si O O O O O O Si Si O O O O O Hf O O Hf Hf O O O Hf Hf O Hf O Hf O O Hf O O O O O O O O O O Hf Hf O Hf O Hf Hf Hf O O Hf O O O O O O O O Hf O O O O O O Hf O O Hf O Hf Hf O Hf O Hf Hf Hf O O O P O O O U O O U O O O O U P U P O O O O P O O O O O O O O O", "tags": "011000001100101101111111010100100110011011101011111001101100001100000110122221121212221222111222221221211121111121112211121121211222111122212122111111111111111111111111111111", "positions_angstrom": [[5.218, 5.362, 8.262], [1.675, 6.391, 11.939], [8.44, 4.835, 10.5], [4.324, 3.213, 6.373], [1.137, 1.319, 6.189], [6.629, 0.207, 6.391], [0.399, 10.289, 8.343], [4.559, 6.758, 7.703], [4.092, 2.519, 9.674], [2.824, 1.356, 12.784], [2.836, 3.386, 5.731], [2.194, 7.564, 6.919], [0.715, 8.228, 10.324], [7.838, 1.337, 8.509], [2.554, 3.091, 9.534], [0.266, 5.592, 9.926], [4.456, 1.588, 6.502], [8.862, 9.304, 9.74], [7.163, 5.99, 12.586], [9.446, 0.986, 12.45], [5.401, 5.005, 9.82], [4.592, 9.693, 9.683], [2.529, 8.439, 15.584], [6.689, 1.663, 13.712], [0.028, 6.51, 5.771], [8.778, 1.309, 11.019], [10.154, 7.907, 7.924], [0.462, 6.773, 11.009], [5.563, 3.87, 5.497], [4.366, 4.037, 7.796], [1.67, 2.338, 12.198], [4.326, 9.26, 6.55], [7.028, 4.199, 6.199], [9.566, 4.688, 9.324], [9.55, 6.831, 11.905], [3.38, 8.829, 8.915], [7.637, 2.713, 6.407], [6.003, 8.99, 10.064], [3.973, 10.241, 11.066], [1.472, 2.885, 6.468], [6.706, 1.91, 20.317], [7.608, 7.124, 10.167], [8.116, 6.151, 11.329], [0.607, 7.782, 6.601], [2.683, 5.104, 11.831], [0.201, 0.11, 6.722], [7.528, 8.708, 10.456], [4.969, 3.47, 11.898], [0.183, 1.982, 12.755], [6.787, 3.237, 13.691], [2.981, 0.449, 15.637], [1.792, 2.91, 8.059], [9.182, 0.542, 6.41], [5.298, 3.412, 10.356], [8.225, 2.18, 9.788], [9.522, 5.233, 7.82], [6.783, 2.804, 10.16], [1.643, 2.222, 10.572], [10.381, 8.952, 9.156], [7.81, 1.194, 6.907], [5.103, 0.162, 6.943], [3.623, 8.076, 7.49], [2.696, 4.591, 10.238], [9.5, 3.081, 9.268], [5.194, 0.178, 8.551], [0.514, 9.245, 5.886], [6.644, 5.122, 7.494], [0.252, 3.848, 5.994], [9.777, 5.136, 6.233], [4.038, 0.313, 12.583], [1.989, 3.86, 12.63], [8.309, 4.967, 5.511], [2.332, 2.793, 17.601], [5.462, 8.895, 23.664], [5.464, 6.176, 23.48], [1.966, 7.431, 25.062], [1.965, 6.177, 23.48], [5.135, 1.415, 17.717], [9.068, 4.752, 21.245], [5.46, 2.175, 25.053], [7.191, 10.375, 21.897], [3.71, 0.882, 25.418], [3.57, 10.064, 21.863], [7.211, 10.013, 23.95], [0.213, 4.768, 23.968], [1.96, 3.65, 23.671], [5.662, 4.835, 13.2], [7.209, 3.322, 25.488], [8.959, 2.175, 25.056], [8.962, 3.654, 23.675], [0.437, 4.965, 21.841], [3.707, 2.108, 16.522], [9.074, 2.806, 21.003], [7.211, 8.577, 25.484], [1.956, 0.927, 23.467], [8.966, 6.181, 23.486], [8.959, 0.928, 23.467], [1.964, 8.897, 23.664], [9.634, 4.818, 19.102], [0.21, 3.322, 25.489], [5.46, 0.924, 23.466], [8.644, 9.031, 20.085], [3.712, 4.765, 23.96], [2.146, 1.187, 21.312], [1.453, 7.926, 20.808], [5.444, 5.786, 21.257], [3.714, 8.579, 25.483], [2.119, 6.039, 21.285], [6.172, 3.022, 18.724], [1.012, 3.647, 18.764], [5.581, 4.593, 19.722], [1.89, 5.472, 19.242], [5.463, 7.429, 25.063], [6.248, 1.279, 15.269], [0.366, 8.028, 18.178], [3.672, 4.885, 21.863], [7.209, 0.881, 25.423], [3.716, 6.134, 25.435], [4.908, 3.879, 17.126], [3.924, 7.139, 20.859], [10.188, 8.2, 14.775], [3.713, 10.014, 23.946], [3.162, 8.061, 18.245], [0.615, 5.616, 16.804], [7.213, 6.134, 25.44], [9.121, 6.778, 20.77], [8.963, 8.9, 23.672], [10.579, 10.454, 21.633], [8.741, 0.925, 21.216], [5.463, 3.649, 23.669], [0.22, 6.134, 25.443], [1.959, 2.175, 25.055], [1.239, 2.646, 20.333], [5.409, 0.727, 21.261], [3.516, 8.942, 20.154], [7.194, 4.889, 21.883], [0.214, 10.015, 23.948], [0.208, 0.88, 25.424], [8.965, 7.432, 25.068], [0.262, 9.203, 19.927], [7.212, 4.768, 23.965], [7.451, 4.232, 17.664], [3.71, 3.323, 25.484], [0.217, 8.578, 25.482], [8.037, 7.611, 20.091], [6.67, 7.462, 20.727], [9.66, 0.648, 19.172], [4.856, 9.367, 15.953], [8.862, 5.565, 17.401], [7.952, 7.063, 18.632], [6.957, 9.264, 17.939], [8.824, 8.572, 13.696], [7.711, 1.695, 17.959], [10.001, 9.975, 12.627], [5.534, 0.905, 12.843], [8.182, 1.028, 13.498], [1.895, 6.965, 17.392], [4.418, 4.734, 15.95], [6.682, 10.443, 16.679], [3.503, 9.54, 15.25], [3.395, 5.74, 16.46], [3.865, 1.998, 21.016], [9.134, 10.819, 16.686], [5.102, 9.941, 19.787], [9.217, 1.314, 17.834], [8.389, 6.266, 15.796], [7.505, 9.167, 15.03], [1.964, 10.326, 19.729], [3.991, 5.7, 12.534], [7.597, 8.917, 12.1], [10.052, 2.58, 17.617], [3.766, 9.605, 13.685], [5.496, 5.448, 15.162], [3.798, 3.623, 15.047]]}, "run_times": ["melt and quench of 2 cells with the learned potential PET-MAD, 64 runs (174 atoms): 2,369 to 5,615 s each on 4 vCPUs (AMD EPYC, Intel Xeon).", "r²SCAN relaxation, 128 runs (174 atoms): 483 to 8,116 s each on 16 vCPUs (AMD EPYC, Intel Xeon).", "HSE06 single point, 4 runs (174 atoms): 619 to 844 s each on 16 vCPUs (AMD EPYC)."]}